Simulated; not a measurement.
{"title": "an adsorbed WOCl₃ taking Cl from the terrace, and leaving as WOCl₄, on W(110) with 4 Cl on the cell's terrace", "sort": "a metal adatom's uptake of a ligand, and its desorption", "process": "chemical etching, by neutral molecules or atoms in a vacuum, with no ions, light or solvent", "equation": "*WOCl₃ + *Cl → WOCl₄(g)", "notation": "A star marks an atom or group that is bound to the metal, and (g) one molecule in the gas. The adatom is written with every ligand that touches it, whether or not that also touches the terrace.", "surface": "W(110), with one W adatom as *WOCl₃, and 4 further Cl on the terrace in each cell (3.5 per nm²). A learned potential relaxed 240 arrangements, and DFT 3 of the lowest that have just those ligands on the adatom, a further Cl near it and a whole terrace. The lowest that kept those ligands and the terrace in DFT began the search for paths. But the energies count from a form that r²SCAN+rVV10 puts about 0.59 eV lower. It came from a later check, which compared the minima that DFT had already met with any new ones that a learned potential proposed and DFT relaxed, with the further Cl at any distance. Another may be lower still.", "series": [{"series": "A metal's adatom takes a ligand from the terrace and desorbs (the element that it takes: Cl; the atoms of that element that it already has: 3; its other ligands, which are O atoms: 1; the atoms of that element on the cell's terrace: 4)", "what_changes": "the metal and its face", "here": "W on W(110)"}, {"series": "A metal's adatom takes a ligand from the terrace and desorbs (the metal and its face: W on W(110); the atoms of that element that it already has: 3; its other ligands, which are O atoms: 1; the atoms of that element on the cell's terrace: 4)", "what_changes": "the element that it takes", "here": "Cl"}, {"series": "A metal's adatom takes a ligand from the terrace and desorbs (the metal and its face: W on W(110); the element that it takes: Cl; its other ligands, which are O atoms: 1; the atoms of that element on the cell's terrace: 4)", "what_changes": "the atoms of that element that it already has", "here": 3}, {"series": "A metal's adatom takes a ligand from the terrace and desorbs (the metal and its face: W on W(110); the element that it takes: Cl; the atoms of that element that it already has: 3; the atoms of that element on the cell's terrace: 4)", "what_changes": "its other ligands, which are O atoms", "here": 1}, {"series": "A metal's adatom takes a ligand from the terrace and desorbs (the metal and its face: W on W(110); the element that it takes: Cl; the atoms of that element that it already has: 3; its other ligands, which are O atoms: 1)", "what_changes": "the atoms of that element on the cell's terrace", "here": 4}], "method": {"slab": "The slab was cut from the bulk crystal, with 4 atomic layers. The lowest 2 are held at the bulk's places. For this record DFT relaxed all but the 32 held atoms of the slab's 73 (W₆₅OCl₇), in a periodic cell of 10.95 by 10.95 Å at 109° (1.13 nm²) that is 22.5 Å high.", "dft": "Plane-wave PAW DFT, with a cutoff of 540 eV (around which the plane waves fade out), a 3×3 mesh of k-points centred on Γ, Gaussian smearing of 0.2 eV and a dipole correction. Each gas is one molecule in a box, at the same cutoff. Structures were converged on r²SCAN+rVV10's own forces, to 0.03 eV/Å unless a doubt says otherwise, by our optimiser, in which a learned potential only chooses the next point. Each energy is then a single point with a search for lower electronic states, magnetic ones included. The values in rev-vdW-DF2 and RPBE are such single points on r²SCAN+rVV10's structures, and not those methods' own minima or saddles. RPBE has no dispersion term, so can put a state that dispersion binds, as it does a large adsorbed molecule, far too high.", "search": "Paths were searched with the potential PET-MAD (PET-MAD-S 1.6, learned from r²SCAN without spin), with D3(BJ) added. From 2 choices of reacting atoms it relaxed 320 poses with the bonds half made, tried to climb from 1 of them to saddles, and drove the bonds from 104 other starts, and found 0 paths. The choices were of these sorts: with Cl pulled along the terrace; with Cl pulled off the terrace. One of the lowest paths was then tried in DFT. Each saddle has a negative curvature in DFT, and was followed down on both sides. A lower path, or another reaction altogether, may exist. Beside those counts, a second search from 40 new starts, with another learned potential, offered DFT one further path. The path that is given came from it.", "zero_point_terms": "They are harmonic, from the vibrations of 9 atoms at and around the reacting bonds, with all the others held.", "warnings": "The optimiser's points go through the program's interface for dynamics, which can warn of a trajectory's energy whenever the search jumps to an unrelated structure. A real change of electronic state at a given structure shows against its single point, and is then listed as a doubt."}, "known_errors": ["This sort of step hasn't been checked against measurements. In a related check of 14 measured bonds of H, O, Cl and I atoms to metals, r²SCAN+rVV10 overbound by a mean 12% (28% in the four with a halogen), where RPBE erred by 5%.", "In 25 such steps whose site and path were searched again, from other seeds and harder, the barrier moved by a mean 0.09 eV (16%). It fell by 0.1 to 0.2 eV in four, and rose by 0.1 to 0.5 eV in six. ", "Energies are electronic ones, extrapolated to no smearing, with no zero-point, thermal or entropy terms and no spin–orbit coupling. They hold for this slab and coverage, and the slab's size wasn't varied for this case.", "The adatom stands for one that a step edge, an ion or earlier etching has supplied, and the cost of making it isn't included. Real metals often etch through a thicker reacted layer, or as dimers and trimers, which weren't calculated."], "doubts": ["Some of these results are doubtful; see the notes after them."], "reacting_bonds": {"mechanism_searched": "The adatom binds one more Cl, which may also stay bound to the terrace. The path ends at the adsorbed WOCl₄, if that has a minimum, and the desorption is then given only as an energy.", "bonds_to_form": ["W65–Cl70"], "bonds_free_to_break_or_stay": ["W57–Cl70", "W62–Cl70"]}, "outcome": "One saddle was found on the path. After that the atoms had to be dragged into the product's bonding, and fell out of it when they were let go, so the path's end is no minimum. The path's end lies 5.25 eV above the saddle, so the whole step needs more than its barrier. The step's largest rise is from the surface before the step to the products apart. The barrier counts from before a move of 3.0 Å to the path's start, whose own saddle wasn't located.", "values": [{"quantity": "barrier, for a part of the step", "definition": "The energy of the saddle less that of the surface before the step. The path itself starts 0.42 eV above the latter, and no barrier between those two was calculated.", "eV": {"r²SCAN+rVV10": 1.29, "rev-vdW-DF2": 1.15, "RPBE": 1.11}, "agreement": "The slab's 2 methods with dispersion span 0.14 eV, or 11% of r²SCAN+rVV10's value.", "zero_point_term_to_add_eV": {"r²SCAN+rVV10": -0.02}}, {"quantity": "largest rise", "definition": "Each method's own largest rise from one state to a later one, between the reactants and the products, among the states that it calculated. In r²SCAN+rVV10 it's from the surface before the step to the products apart.", "eV": {"r²SCAN+rVV10": 6.54, "rev-vdW-DF2": 5.9, "RPBE": 3.71}, "agreement": "The slab's 2 methods with dispersion span 0.64 eV, or 10% of r²SCAN+rVV10's value.", "zero_point_term_to_add_eV": {"r²SCAN+rVV10": -0.02}}, {"quantity": "reaction energy", "definition": "The energy of the products apart less that of the surface before the step. It's negative where the step releases energy. The surface after is the lowest of 3 relaxed forms.", "eV": {"r²SCAN+rVV10": 6.54, "rev-vdW-DF2": 5.9, "RPBE": 3.71}, "agreement": "The slab's 2 methods with dispersion agree on the sign, and span 0.64 eV, or 10% of r²SCAN+rVV10's value. RPBE, without dispersion, has the same sign as r²SCAN+rVV10.", "zero_point_term_to_add_eV": {"r²SCAN+rVV10": -0.02}}, {"quantity": "reaction energy to the lowest adsorbed product found", "definition": "The energy of the lowest adsorbed product of a separate search, to which no path was calculated, less that of the surface before the step. In it the adatom is on 4 terrace atoms, and has O at 1.89 Å (on 1 terrace atom), Cl at 2.37 Å (clear of the terrace), Cl at 2.40 Å (on 1 terrace atom), Cl at 2.53 Å (on 2 terrace atoms) and Cl at 2.56 Å (on 1 terrace atom).", "eV": {"r²SCAN+rVV10": 1.41, "rev-vdW-DF2": 1.3, "RPBE": 1.2}, "agreement": "The slab's 2 methods with dispersion agree on the sign, and span 0.11 eV, or 8% of r²SCAN+rVV10's value. RPBE, without dispersion, has the same sign as r²SCAN+rVV10."}, {"quantity": "desorption energy from the lowest adsorbed product found", "definition": "The energy of the products apart less that of this adsorbed product. No barrier to it was searched for.", "eV": {"r²SCAN+rVV10": 5.13, "rev-vdW-DF2": 4.6, "RPBE": 2.51}, "agreement": "The slab's 2 methods with dispersion agree on the sign, and span 0.53 eV, or 10% of r²SCAN+rVV10's value. RPBE, without dispersion, has the same sign as r²SCAN+rVV10."}], "notes": ["Where two minima follow each other on the path, the saddle between them wasn't located. They can differ in conformation or in bonding.", "In the surface after the step the other adsorbed Cl atoms are in the lowest arrangement that was relaxed for this record, so the energies to the gas include their rearranging.", "No rate is given, since the barrier or the vibrations that were calculated don't support one."], "states": {"about": "All of these are r²SCAN+rVV10's, unless a key names another method. An atom's number is its place in the cell, and a bonded neighbour is any atom within about 1.3 times the sum of the covalent radii, which at a saddle can be a mere contact. Energies count from the surface before the step, with any arriving gas far away. An imaginary wavenumber is from DFT's curvature along a direction that the optimiser's model gave, so its size is a lower limit. Where a molecule has no bound empty level, its LUMO is a state of its box. A d band's centre is taken from 10 eV below the Fermi level to 5 eV above. The dipole is the whole cell's, and is positive where its positive end is on top.", "in_order": [{"state": "the surface before the step", "is": "a minimum", "energy_eV": 0.0, "lengths_Å": {"W65–Cl70": 4.73, "W57–Cl70": 4.63, "W62–Cl70": 3.59}, "bonded_neighbours_Å": {"W57": "Cl72 2.56, 10 W at 2.66 to 3.18", "W62": "10 W at 2.64 to 3.15", "W65": "O66 1.87, Cl67 2.31, Cl69 2.39, Cl68 2.42, W54 2.60, W49 2.83, W50 3.04, W53 3.13", "Cl70": "W59 2.48, W58 2.54, W63 2.61"}, "bader_charges_e": {"W57": 0.14, "W62": 0.05, "W65": 1.41, "Cl70": -0.62}, "work_function_eV": 4.88, "d_band_centres_from_the_fermi_level_eV": {"W57": -0.37, "W62": -0.31, "W65": -0.56}, "dipole_e_Å": 0.13}, {"state": "the path's start", "is": "a minimum", "energy_eV": 0.42, "lengths_Å": {"W65–Cl70": 4.49, "W57–Cl70": 2.67, "W62–Cl70": 2.6}, "other_bonds_since_the_reactants": "W49–Cl69, W53–O66 and W59–Cl73 formed, and W49–O66, W52–Cl73, W53–Cl69, W59–Cl70 and W63–Cl70 parted"}, {"state": "the saddle", "is": "a saddle", "energy_eV": 1.29, "lengths_Å": {"W65–Cl70": 3.85, "W57–Cl70": 4.12, "W62–Cl70": 3.74}, "angles_deg": {"W57–Cl70–W65": 79, "W62–Cl70–W65": 124}, "imaginary_wavenumber_per_cm": 96, "bonded_neighbours_Å": {"W57": "Cl72 2.53, 10 W at 2.66 to 3.18", "W62": "10 W at 2.65 to 3.18", "W65": "O66 1.85, Cl67 2.27, Cl69 2.41, Cl68 2.57, W54 2.60, W53 2.89, W49 2.90, W50 3.10", "Cl70": "W58 2.35, W59 2.92"}, "bader_charges_e": {"W57": 0.14, "W62": 0.04, "W65": 1.42, "Cl70": -0.57}, "work_function_eV": 4.8, "dipole_e_Å": 0.18, "other_bonds_since_the_reactants": "W49–Cl69, W53–O66 and W59–Cl73 formed, and W49–O66, W52–Cl73, W53–Cl69 and W63–Cl70 parted"}, {"state": "intermediate 1", "is": "a minimum", "energy_eV": 1.05, "lengths_Å": {"W65–Cl70": 3.16, "W57–Cl70": 4.34, "W62–Cl70": 4.37}, "other_bonds_since_the_reactants": "W49–Cl69, W53–O66, W54–Cl70 and W59–Cl73 formed, and W49–O66, W52–Cl73, W53–Cl69 and W63–Cl70 parted"}, {"state": "the path's end", "is": "no minimum, but the point to which the atoms were dragged", "energy_eV": 6.53, "lengths_Å": {"W65–Cl70": 2.31, "W57–Cl70": 5.88, "W62–Cl70": 6.24}, "other_bonds_since_the_reactants": "W59–Cl73 formed, and W49–W65, W49–O66, W50–W65, W50–Cl68, W52–Cl73, W53–W65, W53–Cl69, W54–W65 and 3 more parted"}, {"state": "the surface after the step", "is": "a minimum", "bonded_neighbours_Å": {"W57": "Cl73 2.58, 10 W at 2.64 to 3.19", "W62": "10 W at 2.66 to 3.17"}, "bader_charges_e": {"W57": 0.1, "W62": -0.03}, "work_function_eV": 4.6, "dipole_e_Å": 0.3}, {"state": "the leaving gas", "is": "a molecule of WOCl₄", "lengths_Å": {"W65–Cl70": 2.29}, "bonded_neighbours_Å": {"W65": "O66 1.67, Cl68 2.29, Cl69 2.29, Cl67 2.29, Cl70 2.29", "Cl70": "W65 2.29"}, "bader_charges_e": {"W65": 2.61, "Cl70": -0.47}, "homo_lumo_gap_eV": {"r²SCAN+rVV10": 2.36}}]}, "structures": {"about": "Positions in Å of the reacting groups and the atoms that hold them, with the vacuum along +z. The minima and saddles are r²SCAN+rVV10's. The slab is periodic in its plane, so two bonded atoms may be printed a cell apart.", "the path's start": "W49 3.59 5.10 12.71; W50 2.72 7.71 12.78; W53 6.33 5.18 12.83; W54 5.48 7.78 12.61; W57 9.15 5.18 12.70; W58 8.16 7.78 12.62; W59 7.26 10.33 12.64; W62 0.01 7.71 12.66; W65 4.92 6.65 14.84; O66 6.28 5.38 14.82; Cl67 5.93 8.22 16.14; Cl68 2.71 7.80 15.28; Cl69 3.45 4.73 15.12; Cl70 9.39 7.03 14.61", "the saddle": "W49 3.57 5.09 12.67; W50 2.72 7.72 12.76; W53 6.30 5.20 12.87; W54 5.44 7.76 12.62; W57 9.08 5.19 12.65; W58 8.24 7.71 12.69; W59 7.25 10.31 12.74; W62 0.00 7.75 12.61; W65 4.74 6.62 14.85; O66 6.15 5.43 14.86; Cl67 5.39 8.13 16.40; Cl68 2.45 7.74 15.20; Cl69 3.32 4.68 15.09; Cl70 8.09 8.51 14.89", "the surface after the step": "W49 3.68 5.13 12.65; W50 2.71 7.77 12.65; W53 -4.64 5.19 12.67; W54 -5.41 7.71 12.66; W57 -1.79 5.15 12.67; W58 -2.74 7.77 12.62; W59 -3.63 10.32 12.63; W62 0.02 7.75 12.63"}, "notes_on_the_results": {"doubts": ["The path's start lies 0.42 eV above the surface before the step. No path up to it was converged, so a higher saddle may lie there.", "The program warned of the electronic state or energy of the lowest adsorbed product (density in vacuum).", "By the path's start, W59–Cl73 formed too. The equation doesn't show that, and the energies include it.", "By the path's end, W52–Cl73 parted too. The equation doesn't show that, and the energies include it.", "At the saddle none of the step's own bonds is clearly forming or breaking: each is either well beyond a bond's length or little changed by the unstable mode, in which Cl70 moves most. So it's either a very loose saddle or that of another motion on the way, such as a group's turning. Values that rest on it are this path's, and a better path may lie lower.", "The program warned of the electronic state or energy of the path's end (density in vacuum)."]}, "run_times": ["search for an adatom's site with the learned potential PET-MAD and D3(BJ), 2 runs (73 atoms): 549 to 571 s each on 16 vCPUs (AMD EPYC).", "r²SCAN+rVV10 relaxation, with the learned potential PET-MAD choosing the steps, 14 runs (67 to 73 atoms): 131 to 421 s each on 16 vCPUs (AMD EPYC, AMD EPYC 9755, Intel Xeon).", "r²SCAN+rVV10 single point, with a search for lower electronic states, 18 runs (67 to 73 atoms): 546 to 1,577 s each on 16 vCPUs (AMD EPYC, AMD EPYC 9755, Intel Xeon).", "r²SCAN+rVV10 relaxations of a molecule in the DFT code, from several shapes and spins (6 atoms): 148 s on 8 vCPUs (AMD EPYC).", "starts for a second search with the learned potential PET-MAD and D3(BJ), 2 runs (73 atoms): 238 to 261 s each on 8 vCPUs (AMD EPYC, Intel Xeon).", "searches for saddles and their ends with a learned potential, and not DFT, 2 runs (73 atoms): 33 to 86 s each on one shared H100.", "single points on a second search's paths with the learned potential PET-MAD and D3(BJ), 2 runs (73 atoms): 35 to 118 s each on 4 vCPUs (AMD EPYC, Intel Xeon).", "search for the step's paths with the learned potential PET-MAD and D3(BJ), 2 runs (73 atoms): 2,042 to 3,441 s each on 16 vCPUs (Intel Xeon).", "r²SCAN+rVV10 search for saddles and their ends in the DFT code, with the learned potential PET-MAD choosing the steps (73 atoms): 4,034 s on 16 vCPUs (Intel Xeon).", "relaxations with the learned potential PET-MAD and D3(BJ) (67 atoms): 184 s on 8 vCPUs (Intel Xeon).", "r²SCAN+rVV10 relaxation of a molecule in the DFT code, with the learned potential PET-MAD choosing the steps, 2 runs (6 atoms): 29 to 36 s each on 8 vCPUs (AMD EPYC, Intel Xeon).", "r²SCAN+rVV10 single point of a molecule in the DFT code, with a search for lower electronic states, 2 runs (6 atoms): 49 to 55 s each on 8 vCPUs (AMD EPYC, Intel Xeon).", "rev-vdW-DF2 single point of a molecule in the DFT code, with a search for lower electronic states (6 atoms): 28 s on 8 vCPUs (Intel Xeon).", "RPBE single point of a molecule in the DFT code, with a search for lower electronic states (6 atoms): 15 s on 8 vCPUs (Intel Xeon).", "rev-vdW-DF2 single point, with a search for lower electronic states, 2 runs (73 atoms): 274 to 964 s each on 16 vCPUs (AMD EPYC, AMD EPYC 9755).", "RPBE single point, with a search for lower electronic states, 2 runs (73 atoms): 347 to 618 s each on 16 vCPUs (AMD EPYC, AMD EPYC 9755).", "rev-vdW-DF2 single points on 2 structures in the DFT code, with a search for lower electronic states (73 atoms): 1,209 s on 16 vCPUs (AMD EPYC 9755).", "RPBE single points on 2 structures in the DFT code, with a search for lower electronic states (73 atoms): 976 s on 16 vCPUs (AMD EPYC 9755).", "r²SCAN+rVV10 force constants by finite differences in the DFT code, 3 runs (67 to 73 atoms): 956 to 4,183 s each on 16 vCPUs (AMD EPYC 9755, Intel Xeon).", "r²SCAN+rVV10 force constants by finite differences in the DFT code (6 atoms): 177 s on 8 vCPUs (Intel Xeon)."]}